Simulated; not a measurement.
{"formula": "CoNiB", "space_group": "Fdd2", "property": "relaxed structure and formation energy", "method": {"name": "r²SCAN", "program": "dft", "known_error": "On magnetic metals in our tests, it missed measured formation enthalpies by 0.08 eV per atom and volumes by 2% on average. Its competing phases and elements may have used any of our builds. Put on one zero, their energies agreed within 0.13 meV per atom in nine of ten, but about one magnetic run in fifty ended in another state."}, "notes": ["A learned potential took the relaxation's first steps, and DFT finished it. No distortion of lower symmetry was looked for, except any that an order of spins or orbitals brings, so the crystal may be unstable against one.", "The hull is built from a list of measured and predicted phases of these elements, in the same method. Most of those were relaxed by a learned potential and then loosely by DFT, which in a few left the potential's cell as it was.", "In our tests the cohesive energies of 22 transition metals missed by 0.4 eV per atom on average, and a compound carries its elements' errors in proportion.", "The states at the Fermi level are averaged over about 0.1 eV.", "r²SCAN puts the magnetic metals Cr, Fe and Co too low in energy beside many of their compounds, so one that has been made can seem unstable, most of all where that element is among its competing phases. In our tests, the formation energies of CoSb, Co₂P, Zr₂Co, HfCo₂, FeGe, FeSi and Cr₃Si lay about 0.1 to 0.2 eV per atom above measured ones, but those of Pt's alloys with Cr or Fe (CrPt₃, FePt, FePt₃ and Fe₃Pt) lay about as far below."], "caution": "Some of these results are doubtful; see the notes after them.", "values": {"formation_energy_eV_per_atom": -0.12, "energy_above_hull_meV_per_atom": 119, "cohesive_energy_eV_per_atom": 5.31, "band_gap_eV": 0.0, "states_at_fermi_level_per_eV_per_atom": 0.6, "unenhanced_sommerfeld_coefficient_mJ_per_K2_per_mol_of_atoms": 1.41, "density_g_per_cm3": 7.73, "volume_Å3_per_atom": 9.2, "magnetic_order": "ferromagnetic", "kind_of_order_is_decided_in_this_method": true, "net_moment_μB_per_formula_unit": 0.46, "dimensions_of_bonding": 3, "is_polar": true, "nearest_neighbours_Å": {"Co–B": 1.93, "Ni–B": 2.02}, "neighbours": {"Co": "4 B at 1.93 to 2.03 Å, 3 Co (1 at 2.43 and 2 at 2.48 Å) and 5 Ni at 2.49 to 2.73 Å", "Ni": "3 B (1 at 2.02, 1 at 2.08 and 1 at 2.11 Å), 3 Ni (2 at 2.48 and 1 at 2.49 Å) and 5 Co at 2.49 to 2.73 Å", "B": "4 Co at 1.93 to 2.03 Å and 3 Ni (1 at 2.02, 1 at 2.08 and 1 at 2.11 Å)"}, "lowest_mixture_of_other_formulas": [{"formula": "Ni2B", "space_group": "I4/mcm", "share_of_atoms": 0.5, "formation_energy_eV_per_atom": -0.288, "structure_is_from": "the Materials Project"}, {"formula": "CoB", "space_group": "Pnma", "share_of_atoms": 0.333, "formation_energy_eV_per_atom": -0.287, "structure_is_from": "the Materials Project"}, {"formula": "Co", "share_of_atoms": 0.167}], "energy_above_that_mixture_meV_per_atom": 119}, "structure": {"cell": {"a": 7.856, "b": 9.261, "c": 6.068}, "sites": [["Co", "16b", 0.0235, 0.1296, 0], ["Ni", "16b", 0.0733, 0.119, 0.5759], ["B", "16b", 0.0502, 0.2281, 0.2786]], "relaxed_in": "r²SCAN", "before_relaxation": {"source": "a calculated one from the Alexandria database", "space_group": "Fdd2", "cell": {"a": 7.956, "b": 9.286, "c": 6.126}, "sites": [["Co", "16b", 0.0245, 0.1296, 0], ["Ni", "16b", 0.075, 0.1194, 0.577], ["B", "16b", 0.05, 0.2276, 0.2794]]}}, "notes_on_the_results": {"notes": ["The formation energy is relative to ferromagnetic fcc Co (lower in r²SCAN than its usual form), ferromagnetic fcc Ni and α-rhombohedral B.", "Another structure of this formula, one from Alexandria in space group Fmmm, lies 99 meV per atom below the crystal. That structure has a formation energy of −0.220 eV per atom and 8.6 Å³ per atom, and is listed with 6 atoms in its primitive cell. On its own mesh of k-points, that structure's gap is zero in r²SCAN.", "DFT often gives a metal weak moments that the real one lacks, so this one's may not be real."]}, "run_times": {"relaxation_and_ground_state": ["The learned potential PET-OMat, first guess at the structure, which DFT may not use (12 atoms): 8 s on 4 vCPUs (Intel Xeon).", "r²SCAN single point, 3 runs (12 atoms): from 17 s (105 k-points, spin-polarised) to 30 s (768 k-points) on 4 vCPUs (Intel Xeon), summing to 66 s.", "r²SCAN single point, 39 runs (12 atoms, spin-polarised): from 11 s to 2.0 min (both of those: 8×8×8 k-mesh, light settings) on 16 vCPUs, summing to 31 min.", "r²SCAN relaxation, 2 runs (12 atoms, 5 steps): 11 s (360 k-points, spin-polarised) and 31 s (768 k-points) on 16 vCPUs.", "r²SCAN single point, 6 runs (12 atoms, 8×8×8 k-mesh, spin-polarised, light settings): 75 s to 11 min each on 16 vCPUs, summing to 28 min.", "r²SCAN single point with band energies (12 atoms, 768 k-points, bands at 366 k-points, spin-polarised): 23 s on 16 vCPUs (AMD EPYC).", "Together these used 16 vCPU-hours."]}}